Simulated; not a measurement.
{"material": "La₂Ni₃ on SiGe(001)", "family": "metallic compounds on silicon and germanium", "design": {"semiconductor": "SiGe", "face": "(001)", "contact": "La2Ni3"}, "name": "La₂Ni₃ on SiGe(001)", "semiconductor": "SiGe", "semiconductor_face": "(001)", "contact": "La2Ni3", "contact_structure": "relaxed from COD 1540869", "contact_space_group": "Cmce", "spin": "none, so any magnetic order is left out", "terminating_element": null, "segregated_element": null, "method": "Periodic cells of alternating semiconductor and contact, each with two interfaces and its own orientation of the contact, which takes the strain. The learned potential PET-MAD chose each cell's endings and arrangement. Our DFT code then relaxed all but the semiconductor's middle in r²SCAN (PAW, 480 eV). A barrier joins r²SCAN's Fermi level to the bulk's HSE06 band edges through the electrostatic potential in that middle, with spin–orbit coupling in the valence edge. It and the interface energy are means of the cell's two interfaces. The interface energy is against the bulk semiconductor and the strained contact, whose strain energy is the learned potential's, at the chemical potentials given, which are in the middle of any range that is left free, and against the pure element for any added atoms. That with no reservoir has each cell at the potentials that favour it least, of those that the two crystals allow. A relaxation has settled once its forces are under 0.12 eV/Å and the next step promises under 0.03 eV, or once they are under 0.35 eV/Å and two steps have gained under 0.03 eV.", "check_against_measurements": {"summary": "This method failed its comparison with measurements on such contacts. Against published barriers of 12 compound contacts on Si and Ge, half of them sputtered nitrides and most with one reading, it was 0.30 eV off (root mean square). The difference between two contacts was 0.36 eV off, which is worse than the 0.26 eV of predicting none, and had the right sign in only 7 of 18 pairs that differ by 0.2 eV or more. Three of the nitrides, including the worst miss, had an amorphous layer at the interface, which the calculation lacks, but it fails without them too. SiGe and interface energies are unchecked. So these values are this method's, and aren't known to be a real contact's.", "properties": {}}, "notes": ["every interface is clean and at 0 K; the search lets the outer 3 to 4 Å of each crystal mix, which for a reactive metal can take up most or all of the contact, as that may be only 11 Å thick", "the search is short and can miss the lowest arrangement, and the barriers have no image lowering or band bending", "the k-mesh is shifted to leave out the zone's centre, so states at a band's very edge aren't sampled; a negative barrier means that the Fermi level lies in the band, and its size is rough", "VASP supplied the band edges' small steps from the k-mesh to the true extrema, and the spin–orbit shift", "SiGe is an ordered crystal, which stands for the alloy with equal parts"], "caution": "Some of these results are doubtful; see the notes after them.", "electron_barrier_eV": 0.46, "hole_barrier_eV": 0.58, "hse06_band_gap_eV": 1.03, "interface_energy_J_per_m2": -1.26, "interface_energy_with_no_reservoir_J_per_m2": -1.16, "values_are": "means over the cells", "cells_without_a_result": 0, "barrier_standard_error_eV": 0.11, "barrier_standard_error_is": "from the difference between a cell's two interfaces", "chemical_potentials_against_the_elements_eV": {"Si": 0.01, "Ge": 0.01, "La": -0.34, "Ni": -0.22}, "cells": [{"contact_face": "(010)", "contact_strains_percent": [-2.1, -6.8], "area_angstrom2": 107.6, "formula": "Ge57La42Ni55Si64", "electron_barrier_eV": 0.39, "hole_barrier_eV": 0.65, "interface_energy_J_per_m2": -1.32, "rough_electron_barriers_at_the_semiconductors_upper_and_lower_faces_from_the_field_in_its_middle_eV": [0.61, 0.17], "depth_of_the_deepest_atom_whose_bonding_differs_from_the_bulks_angstrom": 4.1, "k_mesh": [4, 2, 1], "largest_force_eV_per_angstrom": 0.082, "relaxation_settled": true, "thickest_mixed_layer_angstrom": 4.6, "contact_atoms": 97, "contact_atoms_over_3.6_angstrom_from_the_semiconductors": 44, "structure_from_the_learned_potential": {"lattice_angstrom": [[3.921, 7.841, 0.0], [-11.762, 3.921, 0.0], [3.178, 3.288, 40.791]], "species": ["Ni", "Ni", "Ni", "Si", "Ni", "Ni", "La", "La", "La", "La", "La", "La", "Si", "Ni", "Si", "Si", "Si", "Ge", "Si", "Si", "Si", "La", "La", "La", "La", "La", "La", "Ge", "Ge", "Ge", "Ge", "Ge", "Ge", "Ge", "Si", "Si", "Si", "Si", "Si", "Si", "Si", "Ge", "Ge", "Ge", "Ge", "Ge", "Ge", "Ge", "Si", "Si", "Si", "Si", "Si", "Si", "Si", "Ge", "Ge", "Ge", "Ge", "Ge", "Ge", "Ge", "Si", "Si", "Si", "Si", "Si", "Si", "Si", "Ge", "Ge", "Ge", "Ge", "Ge", "Ge", "Ge", "Si", "Si", "Si", "Si", "Si", "Si", "Si", "Ge", "Ge", "Ge", "Ge", "Ge", "Ge", "Ge", "Si", "Si", "Si", "Si", "Si", "Si", "Si", "Ge", "Ge", "Ge", "Ge", "Ge", "Ge", "Ge", "Si", "Si", "Si", "Si", "Si", "Si", "Si", "Ge", "Ge", "Ge", "Ge", "Ge", "Ge", "Ge", "Si", "Si", "Si", "Si", "Si", "Si", "Si", "Ge", "Ge", "Ge", "Ge", "Ge", "Ge", "Ge", "La", "Ni", "La", "La", "Si", "Ni", "Si", "Ni", "La", "Ni", "La", "La", "Si", "Si", "Ni", "Ni", "Si", "Ni", "Ni", "Ni", "Ni", "Si", "Ni", "Ni", "Ni", "Ni", "Si", "Ni", "Ni", "Ni", "La", "Ni", "Ni", "La", "La", "La", "La", "La", "La", "La", "La", "La", "La", "La", "Ni", "Ni", "Ni", "Ni", "Ni", "Ni", "Ni", "Ni", "Ni", "Ni", "Ni", "Ni", "Ni", "Ni", "Ni", "Ni", "Ni", "Ni", "La", "La", "La", "La", "La", "La", "La", "La", "La", "La", "La", "La", "Ni", "Ni", "Ni", "Ni", "Ni", "Ni", "Ni", "Ni", "Ni", "Ni", "Ni", "Ni"], "cartesian_positions_angstrom": [[-2.957, 9.696, -16.447], [-8.126, 3.818, -16.069], [-1.612, 7.799, -16.009], [1.048, 3.895, -15.74], [-0.168, 5.892, -15.683], [-9.622, 5.771, -15.618], [-4.31, 7.452, -15.611], [-7.628, 7.722, -15.569], [1.105, 8.409, -15.379], [-6.854, 10.925, -15.363], [-5.502, 3.777, -15.176], [-2.005, 4.25, -14.858], [-0.016, 1.915, -14.609], [1.973, 5.626, -14.292], [-8.232, 4.869, -14.012], [0.001, 5.901, -13.171], [-5.76, 8.741, -13.265], [-6.349, 6.368, -13.139], [-7.938, 9.588, -12.908], [-3.996, 5.729, -12.926], [-3.83, 2.275, -12.87], [-2.078, 8.071, -12.864], [-10.007, 7.247, -12.567], [2.177, 7.974, -12.062], [-9.727, 3.536, -11.472], [-1.976, 4.129, -11.237], [-5.985, 3.989, -11.247], [0.016, 6.382, -10.583], [0.058, 1.897, -10.443], [-3.854, 9.245, -10.464], [-7.925, 9.038, -10.481], [-3.927, 6.576, -10.46], [-3.971, 1.625, -10.457], [-7.904, 6.315, -10.398], [1.923, 5.856, -9.154], [-5.876, 9.603, -9.086], [-1.919, 1.861, -9.058], [-5.903, 6.053, -9.033], [-1.932, 6.068, -9.045], [-9.837, 5.938, -8.985], [-1.978, 9.712, -8.97], [-9.775, 3.864, -7.742], [-1.977, 3.946, -7.745], [-5.873, 3.962, -7.713], [2.019, 7.769, -7.645], [1.865, 3.968, -7.616], [-1.903, 7.864, -7.496], [-5.905, 7.85, -7.494], [0.056, -0.015, -6.269], [-0.069, 3.931, -6.25], [-7.838, 3.914, -6.295], [-7.922, 7.853, -6.223], [0.083, 7.832, -6.209], [-3.917, 3.933, -6.297], [-3.909, 7.844, -6.192], [0.0, 1.96, -4.852], [0.0, 5.881, -4.852], [-7.841, 5.881, -4.852], [-7.841, 9.802, -4.852], [-3.921, 1.96, -4.852], [-3.921, 5.881, -4.852], [-3.921, 9.802, -4.852], [-5.881, 9.802, -3.465], [-9.802, 5.881, -3.465], [-5.881, 1.96, -3.465], [-5.881, 5.881, -3.465], [1.96, 5.881, -3.465], [-1.96, 1.96, -3.465], [-1.96, 5.881, -3.465], [-9.802, 3.921, -2.079], [1.96, 3.921, -2.079], [-5.881, 3.921, -2.079], [-5.881, 7.841, -2.079], [1.96, 7.841, -2.079], [-1.96, 3.921, -2.079], [-1.96, 7.841, -2.079], [-3.921, 7.841, -0.693], [-7.841, 3.921, -0.693], [0.0, 7.841, -0.693], [-3.921, 3.921, -0.693], [-7.841, 7.841, -0.693], [0.0, 0.0, -0.693], [0.0, 3.921, -0.693], [-3.921, 9.802, 0.693], [-7.841, 5.881, 0.693], [-3.921, 1.96, 0.693], [-3.921, 5.881, 0.693], [-7.841, 9.802, 0.693], [0.0, 1.96, 0.693], [0.0, 5.881, 0.693], [-1.96, 5.881, 2.079], [-5.881, 1.96, 2.079], [1.96, 5.881, 2.079], [-1.96, 1.96, 2.079], [-5.881, 5.881, 2.079], [-5.881, 9.802, 2.079], [-9.802, 5.881, 2.079], [-1.96, 7.841, 3.465], [-5.881, 3.921, 3.465], [1.96, 7.841, 3.465], [-1.96, 3.921, 3.465], [-5.881, 7.841, 3.465], [-9.802, 3.921, 3.465], [1.96, 3.921, 3.465], [0.0, 3.921, 4.852], [0.0, 7.841, 4.852], [-7.841, 7.841, 4.852], [0.0, 0.0, 4.852], [-3.921, 3.921, 4.852], [-3.921, 7.841, 4.852], [-7.841, 3.921, 4.852], [0.011, 5.866, 6.269], [-3.994, 1.922, 6.225], [-7.782, 9.796, 6.249], [0.032, 1.978, 6.266], [-3.932, 5.891, 6.16], [-3.933, 9.848, 6.261], [-7.813, 5.856, 6.28], [-2.042, 5.906, 7.588], [-2.018, 1.987, 7.55], [-5.789, 5.893, 7.646], [2.022, 5.825, 7.625], [-5.848, 9.772, 7.728], [-2.01, 9.818, 7.709], [-9.756, 5.917, 7.729], [-2.515, 3.928, 8.901], [-5.145, 3.914, 8.959], [-2.59, 7.872, 9.011], [1.928, 7.868, 8.931], [-5.423, 7.824, 9.095], [-10.061, 3.872, 9.16], [-9.396, 7.882, 9.124], [-0.128, 5.725, 10.11], [-6.297, 2.354, 10.361], [-0.009, 2.401, 10.354], [-7.37, 5.526, 10.502], [-4.596, 10.481, 11.14], [3.624, 7.722, 10.479], [-0.916, 8.516, 10.88], [1.263, 8.077, 11.145], [-7.563, 9.341, 11.361], [-9.885, 4.466, 11.483], [-3.672, 3.416, 11.741], [-3.893, 7.448, 11.832], [-6.661, 3.182, 12.527], [-9.37, 6.778, 12.587], [0.747, 4.55, 12.62], [-0.546, 7.019, 12.586], [-0.981, 0.501, 12.646], [-1.676, 9.135, 12.899], [-7.044, 7.165, 12.894], [-1.155, 2.863, 12.901], [-10.883, 5.385, 13.533], [-1.454, 5.11, 13.282], [-5.86, 5.112, 13.359], [-3.178, 1.271, 13.418], [-3.962, 9.317, 13.892], [-8.787, 8.677, 13.903], [-3.788, 5.254, 14.292], [-7.93, 10.945, 14.322], [-4.992, 7.166, 14.48], [-6.455, 9.008, 14.47], [-9.147, 3.638, 14.182], [-2.556, 3.425, 14.792], [-1.194, 1.374, 14.873], [1.182, 6.82, 14.754], [-2.056, 7.539, 15.209], [0.582, 3.548, 15.217], [-5.43, 2.903, 15.298], [-7.681, 6.48, 15.353], [-1.814, 4.81, 17.208], [-4.716, 9.075, 17.029], [0.698, 0.803, 17.149], [-5.063, 5.571, 17.237], [-8.207, 9.456, 17.044], [-2.737, 1.53, 17.239], [-1.688, 9.142, 17.758], [-8.232, 5.129, 17.604], [0.935, 5.189, 17.741], [-0.364, 7.147, 17.756], [-6.877, 3.291, 17.897], [-9.552, 7.101, 17.784], [-4.635, 3.206, 18.828], [-7.229, 7.155, 18.539], [1.837, 7.091, 18.942], [-2.638, 7.2, 18.665], [-9.205, 3.288, 18.863], [-0.016, 3.178, 18.749], [-4.925, 7.228, 19.489], [-7.599, 11.063, 19.684], [-2.329, 3.213, 19.611], [-3.595, 5.232, 19.628], [-6.322, 9.088, 19.624], [-1.036, 1.257, 19.76], [-3.386, 9.546, 20.259], [-9.874, 5.574, 20.251], [-0.686, 5.424, 20.329], [-0.035, 8.648, 20.333], [-6.567, 5.02, 20.238], [2.661, 4.817, 20.309], [-3.279, 6.866, 22.078], [-6.004, 10.766, 22.231], [-0.563, 2.666, 22.292], [-6.694, 7.657, 22.342], [2.433, 7.43, 22.414], [-3.929, 3.544, 22.024], [-6.91, 3.178, 22.676], [-9.533, 7.118, 22.924], [-0.395, 7.109, 23.079], [-1.677, 9.062, 22.998], [-8.248, 5.153, 22.765], [0.876, 5.144, 22.848], [-5.868, 5.251, 23.319], [-8.677, 9.179, 23.893], [-3.161, 1.314, 23.603], [-4.081, 8.978, 23.503], [-10.417, 5.096, 23.937], [-1.482, 5.043, 23.42]]}, "structure_relaxed_in_r2scan": {"lattice_angstrom": [[3.921, 7.841, 0.0], [-11.762, 3.921, 0.0], [3.19, 3.303, 40.941]], "species": ["Ni", "Ni", "Ni", "Si", "Ni", "Ni", "La", "La", "La", "La", "La", "La", "Si", "Ni", "Si", "Si", "Si", "Ge", "Si", "Si", "Si", "La", "La", "La", "La", "La", "La", "Ge", "Ge", "Ge", "Ge", "Ge", "Ge", "Ge", "Si", "Si", "Si", "Si", "Si", "Si", "Si", "Ge", "Ge", "Ge", "Ge", "Ge", "Ge", "Ge", "Si", "Si", "Si", "Si", "Si", "Si", "Si", "Ge", "Ge", "Ge", "Ge", "Ge", "Ge", "Ge", "Si", "Si", "Si", "Si", "Si", "Si", "Si", "Ge", "Ge", "Ge", "Ge", "Ge", "Ge", "Ge", "Si", "Si", "Si", "Si", "Si", "Si", "Si", "Ge", "Ge", "Ge", "Ge", "Ge", "Ge", "Ge", "Si", "Si", "Si", "Si", "Si", "Si", "Si", "Ge", "Ge", "Ge", "Ge", "Ge", "Ge", "Ge", "Si", "Si", "Si", "Si", "Si", "Si", "Si", "Ge", "Ge", "Ge", "Ge", "Ge", "Ge", "Ge", "Si", "Si", "Si", "Si", "Si", "Si", "Si", "Ge", "Ge", "Ge", "Ge", "Ge", "Ge", "Ge", "La", "Ni", "La", "La", "Si", "Ni", "Si", "Ni", "La", "Ni", "La", "La", "Si", "Si", "Ni", "Ni", "Si", "Ni", "Ni", "Ni", "Ni", "Si", "Ni", "Ni", "Ni", "Ni", "Si", "Ni", "Ni", "Ni", "La", "Ni", "Ni", "La", "La", "La", "La", "La", "La", "La", "La", "La", "La", "La", "Ni", "Ni", "Ni", "Ni", "Ni", "Ni", "Ni", "Ni", "Ni", "Ni", "Ni", "Ni", "Ni", "Ni", "Ni", "Ni", "Ni", "Ni", "La", "La", "La", "La", "La", "La", "La", "La", "La", "La", "La", "La", "Ni", "Ni", "Ni", "Ni", "Ni", "Ni", "Ni", "Ni", "Ni", "Ni", "Ni", "Ni"], "cartesian_positions_angstrom": [[-2.926, 9.64, -16.477], [-8.158, 3.7, -16.067], [-1.582, 7.766, -16.026], [1.045, 3.823, -15.777], [-0.164, 5.841, -15.728], [-9.572, 5.708, -15.684], [-4.324, 7.457, -15.566], [-7.625, 7.707, -15.595], [1.103, 8.396, -15.391], [-6.896, 10.901, -15.366], [-5.487, 3.783, -15.213], [-1.956, 4.218, -14.746], [-0.015, 1.886, -14.634], [1.953, 5.598, -14.306], [-8.228, 4.806, -14.017], [0.038, 5.838, -13.073], [-5.833, 8.708, -13.251], [-6.292, 6.283, -13.299], [-7.984, 9.597, -12.886], [-3.976, 5.768, -12.801], [-3.846, 2.326, -12.867], [-2.038, 8.077, -12.956], [-9.964, 7.15, -12.626], [2.233, 8.096, -12.189], [-9.725, 3.511, -11.52], [-1.954, 4.145, -11.224], [-6.023, 4.009, -11.267], [0.048, 6.463, -10.554], [0.083, 1.862, -10.414], [-3.856, 9.215, -10.457], [-7.953, 8.978, -10.457], [-3.926, 6.597, -10.423], [-3.954, 1.617, -10.458], [-7.944, 6.331, -10.35], [1.929, 5.849, -9.118], [-5.894, 9.623, -9.086], [-1.902, 1.864, -9.056], [-5.934, 6.048, -9.016], [-1.919, 6.084, -9.032], [-9.84, 5.938, -8.926], [-1.977, 9.71, -8.984], [-9.782, 3.862, -7.702], [-1.985, 3.951, -7.729], [-5.876, 3.953, -7.706], [2.02, 7.777, -7.636], [1.866, 3.969, -7.579], [-1.906, 7.875, -7.488], [-5.904, 7.861, -7.503], [0.045, -0.013, -6.253], [-0.07, 3.933, -6.234], [-7.837, 3.91, -6.281], [-7.911, 7.853, -6.212], [0.083, 7.832, -6.205], [-3.924, 3.932, -6.292], [-3.912, 7.846, -6.191], [0.0, 1.96, -4.852], [0.0, 5.881, -4.852], [-7.841, 5.881, -4.852], [-7.841, 9.802, -4.852], [-3.921, 1.96, -4.852], [-3.921, 5.881, -4.852], [-3.921, 9.802, -4.852], [-5.881, 9.802, -3.465], [-9.802, 5.881, -3.465], [-5.881, 1.96, -3.465], [-5.881, 5.881, -3.465], [1.96, 5.881, -3.465], [-1.96, 1.96, -3.465], [-1.96, 5.881, -3.465], [-9.802, 3.921, -2.079], [1.96, 3.921, -2.079], [-5.881, 3.921, -2.079], [-5.881, 7.841, -2.079], [1.96, 7.841, -2.079], [-1.96, 3.921, -2.079], [-1.96, 7.841, -2.079], [-3.921, 7.841, -0.693], [-7.841, 3.921, -0.693], [0.0, 7.841, -0.693], [-3.921, 3.921, -0.693], [-7.841, 7.841, -0.693], [0.0, 0.0, -0.693], [0.0, 3.921, -0.693], [-3.921, 9.802, 0.693], [-7.841, 5.881, 0.693], [-3.921, 1.96, 0.693], [-3.921, 5.881, 0.693], [-7.841, 9.802, 0.693], [0.0, 1.96, 0.693], [0.0, 5.881, 0.693], [-1.96, 5.881, 2.079], [-5.881, 1.96, 2.079], [1.96, 5.881, 2.079], [-1.96, 1.96, 2.079], [-5.881, 5.881, 2.079], [-5.881, 9.802, 2.079], [-9.802, 5.881, 2.079], [-1.96, 7.841, 3.465], [-5.881, 3.921, 3.465], [1.96, 7.841, 3.465], [-1.96, 3.921, 3.465], [-5.881, 7.841, 3.465], [-9.802, 3.921, 3.465], [1.96, 3.921, 3.465], [0.0, 3.921, 4.852], [0.0, 7.841, 4.852], [-7.841, 7.841, 4.852], [0.0, 0.0, 4.852], [-3.921, 3.921, 4.852], [-3.921, 7.841, 4.852], [-7.841, 3.921, 4.852], [0.009, 5.871, 6.245], [-3.989, 1.926, 6.223], [-7.782, 9.808, 6.242], [0.021, 1.976, 6.258], [-3.921, 5.889, 6.152], [-3.924, 9.85, 6.254], [-7.804, 5.855, 6.266], [-2.029, 5.919, 7.571], [-2.022, 1.975, 7.554], [-5.776, 5.889, 7.618], [2.012, 5.826, 7.598], [-5.847, 9.79, 7.708], [-1.998, 9.846, 7.696], [-9.753, 5.904, 7.698], [-2.508, 3.951, 8.897], [-5.12, 3.936, 8.974], [-2.576, 7.867, 8.977], [1.925, 7.846, 8.937], [-5.445, 7.822, 9.064], [-10.051, 3.865, 9.173], [-9.365, 7.887, 9.072], [-0.077, 5.669, 10.224], [-6.283, 2.342, 10.361], [0.012, 2.394, 10.244], [-7.411, 5.499, 10.442], [-4.614, 10.453, 11.227], [3.633, 7.7, 10.444], [-0.919, 8.482, 10.865], [1.274, 8.037, 11.163], [-7.562, 9.318, 11.316], [-9.907, 4.473, 11.511], [-3.654, 3.386, 11.724], [-3.877, 7.407, 11.758], [-6.674, 3.223, 12.479], [-9.434, 6.736, 12.526], [0.725, 4.524, 12.624], [-0.588, 7.028, 12.59], [-0.876, 0.504, 12.602], [-1.716, 9.153, 12.846], [-7.11, 7.122, 12.815], [-1.142, 2.855, 12.869], [-10.809, 5.342, 13.65], [-1.484, 5.107, 13.272], [-5.888, 5.093, 13.368], [-3.161, 1.292, 13.378], [-4.035, 9.284, 13.753], [-8.825, 8.734, 13.807], [-3.817, 5.264, 14.253], [-7.899, 10.952, 14.365], [-5.04, 7.16, 14.422], [-6.518, 8.953, 14.449], [-9.068, 3.575, 14.318], [-2.548, 3.463, 14.801], [-1.179, 1.429, 14.844], [1.218, 6.891, 14.73], [-2.049, 7.528, 15.126], [0.556, 3.625, 15.197], [-5.401, 2.87, 15.235], [-7.789, 6.498, 15.251], [-1.895, 4.897, 17.239], [-4.671, 8.964, 17.016], [0.674, 0.883, 17.168], [-5.183, 5.518, 17.2], [-8.156, 9.445, 17.082], [-2.713, 1.582, 17.231], [-1.67, 9.134, 17.753], [-8.22, 5.169, 17.641], [0.928, 5.188, 17.812], [-0.332, 7.16, 17.773], [-6.929, 3.262, 17.851], [-9.553, 7.112, 17.854], [-4.655, 3.242, 18.815], [-7.232, 7.168, 18.627], [1.87, 7.139, 18.889], [-2.645, 7.174, 18.706], [-9.239, 3.265, 18.731], [-0.047, 3.179, 18.797], [-4.95, 7.202, 19.548], [-7.582, 11.118, 19.695], [-2.355, 3.217, 19.668], [-3.609, 5.239, 19.766], [-6.299, 9.116, 19.677], [-1.058, 1.276, 19.885], [-3.439, 9.47, 20.218], [-9.875, 5.542, 20.281], [-0.704, 5.414, 20.341], [-0.043, 8.679, 20.299], [-6.536, 4.954, 20.227], [2.684, 4.876, 20.34], [-3.216, 6.877, 22.269], [-6.01, 10.73, 22.311], [-0.557, 2.667, 22.456], [-6.7, 7.563, 22.483], [2.361, 7.43, 22.589], [-3.976, 3.509, 22.18], [-6.931, 3.104, 22.686], [-9.509, 7.076, 23.036], [-0.392, 7.107, 22.998], [-1.682, 9.058, 23.188], [-8.252, 5.097, 22.833], [0.905, 5.096, 22.898], [-5.883, 5.158, 23.46], [-8.625, 9.129, 23.993], [-3.236, 1.258, 23.86], [-4.127, 8.966, 23.686], [-10.4, 5.074, 24.071], [-1.413, 5.054, 23.588]]}}, {"contact_face": "(110)", "contact_strains_percent": [5.0, 2.3], "area_angstrom2": 92.2, "formula": "Ge50La26Ni36Si52", "electron_barrier_eV": 0.53, "hole_barrier_eV": 0.51, "interface_energy_J_per_m2": -1.2, "depth_of_the_deepest_atom_whose_bonding_differs_from_the_bulks_angstrom": 4.3, "k_mesh": [6, 2, 1], "largest_force_eV_per_angstrom": 0.165, "relaxation_settled": true, "thickest_mixed_layer_angstrom": 4.8, "contact_atoms": 62, "contact_atoms_over_3.6_angstrom_from_the_semiconductors": 16, "structure_from_the_learned_potential": {"lattice_angstrom": [[3.921, 3.921, 0.0], [-11.762, 11.762, 0.0], [-6.075, 3.736, 36.442]], "species": ["La", "Ni", "Ni", "La", "La", "La", "Ni", "Si", "Ni", "Si", "Si", "Si", "Ge", "Ni", "La", "Ni", "Ni", "Ni", "Ni", "La", "Ge", "La", "Ge", "Ge", "La", "Ni", "Ge", "Ge", "Ge", "La", "Si", "Si", "Si", "Si", "Si", "Si", "Ge", "Ge", "Ge", "Ge", "Ge", "Ge", "Si", "Si", "Si", "Si", "Si", "Si", "Ge", "Ge", "Ge", "Ge", "Ge", "Ge", "Si", "Si", "Si", "Si", "Si", "Si", "Ge", "Ge", "Ge", "Ge", "Ge", "Ge", "Si", "Si", "Si", "Si", "Si", "Si", "Ge", "Ge", "Ge", "Ge", "Ge", "Ge", "Si", "Si", "Si", "Si", "Si", "Si", "Ge", "Ge", "Ge", "Ge", "Ge", "Ge", "Si", "Si", "Si", "Si", "Si", "Si", "Ge", "Ge", "Ge", "Ge", "Ge", "Ge", "Si", "Si", "Si", "Si", "Si", "Si", "Ge", "Ge", "Ni", "Ge", "Ge", "Ge", "Ge", "La", "La", "Ni", "Si", "Ni", "Si", "La", "La", "Ge", "Si", "Si", "Ni", "Ni", "Ni", "Ni", "La", "Ni", "Si", "Si", "La", "Ni", "La", "Ni", "Ni", "Ni", "La", "La", "Ni", "Ni", "La", "La", "Ni", "Ni", "Ni", "Ni", "La", "La", "Ni", "Ni", "La", "La", "Ni", "Ni", "Ni", "Ni", "La", "La", "Ni", "Ni"], "cartesian_positions_angstrom": [[-5.113, 10.531, -15.981], [-8.137, 9.383, -15.798], [-2.573, 3.463, -15.357], [-0.067, 4.983, -15.251], [-3.488, 7.126, -14.764], [-9.007, 14.302, -14.721], [-2.193, 9.671, -14.964], [-9.441, 10.496, -14.356], [-10.94, 12.219, -14.401], [-4.492, 4.24, -14.138], [-1.183, 1.8, -14.117], [-6.54, 8.086, -14.84], [-3.514, 10.352, -13.097], [-7.987, 8.907, -13.242], [-6.716, 11.667, -12.922], [-0.6, 6.353, -12.754], [1.152, 4.627, -12.795], [0.497, 2.238, -12.69], [-4.909, 6.185, -12.619], [-2.129, 3.93, -12.111], [-9.547, 12.487, -12.353], [-2.4, 7.962, -11.32], [-5.459, 8.614, -12.609], [-9.192, 10.191, -11.386], [3.32, 3.653, -11.262], [-6.818, 9.808, -11.091], [0.149, 5.51, -10.541], [-3.991, 5.575, -10.337], [0.339, 2.75, -10.431], [-3.947, 11.513, -10.237], [-1.776, 2.01, -9.124], [-1.894, 5.767, -9.072], [-6.538, 13.739, -9.174], [-5.856, 5.826, -8.897], [-5.984, 9.777, -9.034], [-9.437, 13.744, -8.981], [-5.994, 11.795, -7.688], [-9.838, 11.718, -7.724], [-1.95, 7.748, -7.623], [2.077, 3.959, -7.631], [-1.936, 3.88, -7.611], [-5.888, 7.853, -7.572], [-7.913, 7.856, -6.267], [-7.908, 11.747, -6.263], [0.012, 7.82, -6.239], [-3.908, 7.832, -6.226], [0.057, 0.029, -6.216], [0.057, 3.926, -6.266], [-7.841, 9.802, -4.852], [-7.841, 13.722, -4.852], [-3.921, 5.881, -4.852], [-3.921, 9.802, -4.852], [0.0, 1.96, -4.852], [0.0, 5.881, -4.852], [-5.881, 5.881, -3.465], [-5.881, 9.802, -3.465], [1.96, 5.881, -3.465], [-1.96, 5.881, -3.465], [-9.802, 9.802, -3.465], [1.96, 1.96, -3.465], [-5.881, 7.841, -2.079], [-5.881, 11.762, -2.079], [-1.96, 3.921, -2.079], [-1.96, 7.841, -2.079], [-9.802, 11.762, -2.079], [1.96, 3.921, -2.079], [0.0, 7.841, -0.693], [-3.921, 7.841, -0.693], [0.0, 0.0, -0.693], [0.0, 3.921, -0.693], [-3.921, 11.762, -0.693], [-7.841, 11.762, -0.693], [-3.921, 5.881, 0.693], [-3.921, 9.802, 0.693], [0.0, 1.96, 0.693], [0.0, 5.881, 0.693], [-7.841, 9.802, 0.693], [-7.841, 13.722, 0.693], [1.96, 5.881, 2.079], [-1.96, 5.881, 2.079], [-9.802, 9.802, 2.079], [1.96, 1.96, 2.079], [-5.881, 5.881, 2.079], [-5.881, 9.802, 2.079], [-1.96, 3.921, 3.465], [-1.96, 7.841, 3.465], [-9.802, 11.762, 3.465], [1.96, 3.921, 3.465], [-5.881, 7.841, 3.465], [-5.881, 11.762, 3.465], [0.0, 0.0, 4.852], [0.0, 3.921, 4.852], [-3.921, 11.762, 4.852], [-7.841, 11.762, 4.852], [0.0, 7.841, 4.852], [-3.921, 7.841, 4.852], [0.012, 1.933, 6.289], [0.065, 5.911, 6.236], [-7.808, 9.836, 6.24], [-7.836, 13.744, 6.327], [-3.949, 5.873, 6.192], [-4.002, 9.762, 6.188], [-2.04, 9.726, 7.514], [-1.952, 5.868, 7.519], [-5.877, 9.776, 7.684], [-9.708, 9.79, 7.71], [1.942, 1.956, 7.787], [-1.944, 1.944, 7.748], [-6.362, 7.727, 8.842], [-2.214, 7.764, 8.925], [0.004, 6.634, 9.023], [-1.8, 4.022, 8.973], [-5.194, 11.708, 9.027], [-9.308, 11.75, 9.122], [1.546, 3.959, 9.204], [-7.722, 14.116, 10.349], [-4.156, 5.761, 10.252], [-0.194, 4.633, 10.639], [-0.975, 6.725, 11.071], [-8.443, 11.557, 11.32], [-6.128, 11.633, 11.337], [-1.516, 2.292, 11.457], [-6.864, 8.518, 11.583], [-3.513, 8.532, 11.699], [-10.434, 12.708, 11.894], [1.426, 3.36, 11.868], [-2.715, 6.204, 12.498], [-1.311, 8.324, 12.688], [-4.649, 10.427, 12.646], [-8.523, 13.198, 13.241], [-9.676, 10.26, 13.564], [3.311, 3.944, 13.118], [-2.699, 9.907, 13.685], [-3.272, 4.403, 13.793], [-0.322, 5.309, 13.774], [-1.649, 2.895, 14.445], [-6.484, 10.982, 14.277], [-7.395, 8.084, 14.452], [-1.308, 8.683, 15.143], [-7.659, 14.504, 15.27], [-4.223, 7.378, 14.734], [1.253, 1.84, 14.928], [-8.908, 9.474, 15.995], [-3.006, 4.13, 16.033], [-3.598, 10.426, 16.617], [2.209, 5.025, 16.476], [-6.483, 9.174, 16.568], [-0.602, 3.629, 16.588], [-4.508, 5.629, 17.264], [-10.223, 11.425, 17.11], [-1.506, 6.491, 17.03], [-7.567, 12.078, 17.01], [-5.044, 7.904, 18.042], [0.96, 2.084, 17.798], [-8.48, 9.199, 18.69], [-2.567, 3.759, 19.038], [-5.625, 10.208, 18.729], [0.368, 4.542, 18.59], [-3.327, 6.556, 19.092], [-9.228, 12.342, 19.235], [-2.476, 9.19, 19.414], [3.565, 3.15, 18.783], [-6.925, 11.848, 20.041], [-0.881, 6.185, 20.058]]}, "structure_relaxed_in_r2scan": {"lattice_angstrom": [[3.921, 3.921, 0.0], [-11.762, 11.762, 0.0], [-5.727, 3.963, 36.427]], "species": ["La", "Ni", "Ni", "La", "La", "La", "Ni", "Si", "Ni", "Si", "Si", "Si", "Ge", "Ni", "La", "Ni", "Ni", "Ni", "Ni", "La", "Ge", "La", "Ge", "Ge", "La", "Ni", "Ge", "Ge", "Ge", "La", "Si", "Si", "Si", "Si", "Si", "Si", "Ge", "Ge", "Ge", "Ge", "Ge", "Ge", "Si", "Si", "Si", "Si", "Si", "Si", "Ge", "Ge", "Ge", "Ge", "Ge", "Ge", "Si", "Si", "Si", "Si", "Si", "Si", "Ge", "Ge", "Ge", "Ge", "Ge", "Ge", "Si", "Si", "Si", "Si", "Si", "Si", "Ge", "Ge", "Ge", "Ge", "Ge", "Ge", "Si", "Si", "Si", "Si", "Si", "Si", "Ge", "Ge", "Ge", "Ge", "Ge", "Ge", "Si", "Si", "Si", "Si", "Si", "Si", "Ge", "Ge", "Ge", "Ge", "Ge", "Ge", "Si", "Si", "Si", "Si", "Si", "Si", "Ge", "Ge", "Ni", "Ge", "Ge", "Ge", "Ge", "La", "La", "Ni", "Si", "Ni", "Si", "La", "La", "Ge", "Si", "Si", "Ni", "Ni", "Ni", "Ni", "La", "Ni", "Si", "Si", "La", "Ni", "La", "Ni", "Ni", "Ni", "La", "La", "Ni", "Ni", "La", "La", "Ni", "Ni", "Ni", "Ni", "La", "La", "Ni", "Ni", "La", "La", "Ni", "Ni", "Ni", "Ni", "La", "La", "Ni", "Ni"], "cartesian_positions_angstrom": [[-5.387, 10.495, -15.941], [-8.262, 9.191, -15.782], [-2.864, 3.044, -15.272], [-0.38, 4.608, -15.395], [-3.554, 7.223, -14.825], [-9.223, 14.024, -14.63], [-2.229, 9.64, -14.968], [-9.391, 10.53, -14.428], [-11.154, 11.907, -14.294], [-4.482, 4.28, -14.15], [-1.704, 1.47, -13.866], [-6.624, 7.964, -14.802], [-3.574, 10.361, -13.063], [-7.996, 8.981, -13.228], [-6.728, 11.734, -12.913], [-0.195, 6.285, -12.979], [0.853, 4.207, -12.352], [0.155, 1.862, -12.662], [-4.926, 6.181, -12.647], [-2.186, 4.023, -12.098], [-9.665, 12.34, -12.236], [-2.457, 7.991, -11.382], [-5.463, 8.621, -12.693], [-9.164, 10.116, -11.31], [3.354, 3.47, -11.028], [-6.749, 9.757, -11.081], [0.051, 5.7, -10.57], [-4.021, 5.535, -10.312], [0.214, 2.671, -10.458], [-3.9, 11.519, -10.23], [-1.868, 2.039, -9.141], [-1.946, 5.789, -9.064], [-6.411, 13.735, -9.09], [-5.899, 5.784, -8.889], [-5.809, 9.743, -9.016], [-9.689, 13.645, -8.995], [-5.972, 11.757, -7.677], [-9.847, 11.688, -7.628], [-1.947, 7.746, -7.593], [2.035, 3.923, -7.674], [-1.957, 3.89, -7.614], [-5.898, 7.82, -7.571], [-7.901, 7.853, -6.25], [-7.886, 11.754, -6.24], [0.009, 7.821, -6.22], [-3.918, 7.825, -6.225], [0.004, 0.017, -6.212], [0.037, 3.932, -6.273], [-7.841, 9.802, -4.852], [-7.841, 13.722, -4.852], [-3.921, 5.881, -4.852], [-3.921, 9.802, -4.852], [0.0, 1.96, -4.852], [0.0, 5.881, -4.852], [-5.881, 5.881, -3.465], [-5.881, 9.802, -3.465], [1.96, 5.881, -3.465], [-1.96, 5.881, -3.465], [-9.802, 9.802, -3.465], [1.96, 1.96, -3.465], [-5.881, 7.841, -2.079], [-5.881, 11.762, -2.079], [-1.96, 3.921, -2.079], [-1.96, 7.841, -2.079], [-9.802, 11.762, -2.079], [1.96, 3.921, -2.079], [0.0, 7.841, -0.693], [-3.921, 7.841, -0.693], [0.0, 0.0, -0.693], [0.0, 3.921, -0.693], [-3.921, 11.762, -0.693], [-7.841, 11.762, -0.693], [-3.921, 5.881, 0.693], [-3.921, 9.802, 0.693], [0.0, 1.96, 0.693], [0.0, 5.881, 0.693], [-7.841, 9.802, 0.693], [-7.841, 13.722, 0.693], [1.96, 5.881, 2.079], [-1.96, 5.881, 2.079], [-9.802, 9.802, 2.079], [1.96, 1.96, 2.079], [-5.881, 5.881, 2.079], [-5.881, 9.802, 2.079], [-1.96, 3.921, 3.465], [-1.96, 7.841, 3.465], [-9.802, 11.762, 3.465], [1.96, 3.921, 3.465], [-5.881, 7.841, 3.465], [-5.881, 11.762, 3.465], [0.0, 0.0, 4.852], [0.0, 3.921, 4.852], [-3.921, 11.762, 4.852], [-7.841, 11.762, 4.852], [0.0, 7.841, 4.852], [-3.921, 7.841, 4.852], [-0.012, 1.93, 6.286], [0.071, 5.911, 6.233], [-7.798, 9.843, 6.231], [-7.846, 13.748, 6.326], [-3.915, 5.877, 6.194], [-3.971, 9.763, 6.176], [-2.008, 9.774, 7.494], [-1.931, 5.93, 7.526], [-5.853, 9.774, 7.65], [-9.697, 9.783, 7.693], [1.917, 1.92, 7.784], [-1.962, 1.957, 7.766], [-6.4, 7.754, 8.839], [-2.172, 7.854, 8.921], [0.031, 6.781, 9.059], [-1.74, 4.054, 8.954], [-5.127, 11.695, 8.977], [-9.204, 11.725, 9.12], [1.425, 3.944, 9.183], [-7.735, 14.15, 10.276], [-4.03, 5.832, 10.2], [-0.21, 4.747, 10.649], [-0.951, 6.868, 11.104], [-8.282, 11.622, 11.32], [-5.991, 11.647, 11.276], [-1.475, 2.318, 11.454], [-6.59, 8.49, 11.659], [-3.387, 8.601, 11.708], [-10.349, 12.706, 11.741], [1.492, 3.381, 11.8], [-2.736, 6.391, 12.581], [-1.218, 8.505, 12.691], [-4.522, 10.493, 12.622], [-8.382, 13.094, 13.263], [-9.582, 10.19, 13.361], [3.52, 3.837, 12.938], [-2.708, 9.946, 13.836], [-3.231, 4.524, 13.847], [-0.254, 5.364, 13.669], [-1.551, 3.138, 14.504], [-6.404, 10.93, 14.275], [-7.335, 8.131, 14.564], [-1.279, 8.729, 15.181], [-7.396, 14.518, 15.188], [-4.18, 7.37, 15.02], [1.338, 1.837, 14.726], [-8.892, 9.581, 15.993], [-2.967, 4.222, 16.108], [-3.569, 10.54, 16.818], [2.303, 4.989, 16.215], [-6.45, 9.232, 16.736], [-0.4, 3.637, 16.599], [-4.54, 5.648, 17.345], [-10.169, 11.581, 17.069], [-1.284, 6.423, 17.01], [-7.533, 12.223, 16.971], [-5.03, 7.873, 18.197], [1.135, 2.182, 17.756], [-8.473, 9.423, 18.711], [-2.384, 3.79, 18.945], [-5.513, 10.217, 18.816], [0.595, 4.627, 18.595], [-3.191, 6.542, 19.054], [-9.044, 12.552, 19.209], [-2.373, 9.016, 19.599], [3.633, 3.419, 18.758], [-6.751, 11.91, 20.025], [-0.719, 6.222, 20.127]]}}], "notes_on_the_results": {"notes": ["in all of its cells the two crystals have mixed, so the interface isn't abrupt: the barrier there is that of the mixed layer found, and not of the contact's own crystal and face, and the interface energy includes the heat of that reaction, as far as this thin cell and short search let it go", "the search could add or remove atoms at the chemical potentials given, as if from a reservoir, and the interface energy includes what that gained; had the two crystals been their only source, with pure elements left over, the same cells would give −1.16 J/m², or less if those elements reacted in turn"]}, "run_times": ["structure search with the learned potential PET-MAD, 2 runs (164 to 218 atoms): 1,037 to 1,378 s each on 16 vCPUs (AMD EPYC).", "r²SCAN relaxation in our DFT code (218 atoms): 284 s on 60 vCPUs (AMD EPYC).", "r²SCAN single point in our DFT code (218 atoms): 662 s on 60 vCPUs (AMD EPYC).", "r²SCAN relaxation in our DFT code (164 atoms): 1,131 s on 16 vCPUs (AMD EPYC).", "r²SCAN single point in our DFT code (164 atoms): 312 s on 16 vCPUs (Intel Xeon)."]}